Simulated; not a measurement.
{"formula": "La3Pd4In7", "space_group": "C2/m", "property": "orbital make-up of the electronic states", "method": {"name": "r²SCAN, with Löwdin's projections of the states", "program": "our DFT code", "known_error": "In our tests on 61 crystals, our DFT code and VASP agreed within 0.05 eV on a centre and 1 point on a share nine times in ten, but another choice of orbitals often changes a share by 10 to 60% of itself, and typically moves a centre by 0.1 eV, or by 0.3 for an early metal's d and 0.7 for a metal's p."}, "notes": ["Our DFT code projects the states on free atoms' orbitals, made orthogonal by Löwdin's method, and our own script averages over energy, so counts and shares are approximate.", "A shell's centre is the mean energy of the middle 80% of its filled states, over all its element's atoms, and its marks are the means around their 10% and 90% points. Its count includes its share of the bonds, so a formally empty shell has one too.", "Energies are from the Fermi level, and states are counted down to −12 eV, or −17 for La 5d, In 5s and In 5p. A shell may have gaps between its marks, so its centre is a mean and needn't be a level. Weight in a distant band can pull a mark far out, and the centre too.", "Densities of states are of both spins, and are converged to about 5%, except beside narrow peaks and in dips. Those at the Fermi level are averaged over about 0.1 eV, so beside a steep edge they take in its tail.", "The rest of the states lies in shells that aren't named, such as most elements' outer s, or in no orbital, as between the atoms. Most metals' empty p shells aren't projected on, so their neighbours' counts and shares take in part of that weight.", "The d shell of La is wide enough to take in part of the neighbours' states, so its weight in the filled states and at the Fermi level can be too high.", "The f shell of La is empty in the free atom, so its count is mixed in from other states, and its weight in the filled states and at the Fermi level depends much on the projection.", "These states are calculated without spin–orbit coupling, which would split In 5p."], "structure": {"cell": {"a": 16.775, "b": 4.608, "c": 10.078, "beta": 123.25}, "sites": [["La", "2a", 0, 0, 0], ["La", "4i", 0.3093, 0, 0.3035], ["Pd", "4i", 0.119, 0, 0.8458], ["Pd", "4i", 0.3374, 0, 0.7197], ["In", "2c", 0, 0, 0.5], ["In", "4i", 0.1593, 0, 0.4267], ["In", "4i", 0.3184, 0, 0.9702], ["In", "4i", 0.496, 0, 0.7142]], "relaxed_in": "r²SCAN", "starting_structure": "a calculated one from the Alexandria database"}, "values": {"filled_shells": {"La 5d": {"electrons_per_atom": 2.1, "centre_eV": -2.32, "lower_mark_eV": -6.1, "upper_mark_eV": -0.3}, "La 4f": {"electrons_per_atom": 0.2, "centre_eV": -1.66, "lower_mark_eV": -4.1, "upper_mark_eV": -0.2}, "Pd 4d": {"electrons_per_atom": 9.3, "centre_eV": -3.21, "lower_mark_eV": -4.2, "upper_mark_eV": -2.2}, "In 5s": {"electrons_per_atom": 1.1, "centre_eV": -5.72, "lower_mark_eV": -8.0, "upper_mark_eV": -1.7}, "In 5p": {"electrons_per_atom": 2.0, "centre_eV": -2.7, "lower_mark_eV": -6.4, "upper_mark_eV": -0.5}}, "states_at_the_fermi_level_per_eV_per_atom": 0.52, "mean_states_per_eV_per_atom_in_ranges_from_the_fermi_level": {"−1.5 to 0 eV": 0.52, "−0.3 to 0 eV": 0.48, "0 to 0.3 eV": 0.53, "0 to 1.5 eV": 0.52}, "shares_at_the_fermi_level_percent": {"In 5p": 41, "La 5d": 34, "Pd 4d": 9, "In 5s": 5, "La 4f": 4, "the rest": 6}, "states_at_the_fermi_level_per_eV_per_atom_of_its_element": {"La 5d": 0.84, "La 4f": 0.089, "Pd 4d": 0.17, "In 5s": 0.053, "In 5p": 0.43}}, "ground_state": {"method": "r²SCAN", "program": "our DFT code", "energy_above_hull_meV_per_atom": 9, "magnetic_order": "none"}, "notes_on_the_results": {"notes": ["Within 1.5 eV of the Fermi level the density of states, per eV and atom and averaged over about 0.1 eV, is highest (0.68) at the upper end of that range. Within 1.5 eV of the Fermi level it is lowest (0.45) at +0.50 eV."]}, "run_times": {"this_property": ["Our DFT code, r²SCAN single point with density of states (14 atoms, 9×9×9 k-mesh, 16×16×16 k-mesh for the density of states): 4.2 min on 16 vCPUs (AMD EPYC)."]}}